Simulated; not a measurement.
{"formula": "CrO(PO4)", "space_group": "Cc", "property": "band gap", "method": {"name": "HSE06, without phonons or spin–orbit coupling", "program": "dft", "known_error": "In our tests on 44 magnetic insulators of 3d metals, HSE06 missed the measured gap, mostly an edge of absorption, by 0.7 eV on average, and was usually too wide."}, "notes": ["Whether the gap is direct is judged in the zone of the magnetic cell, which is twice as large as the crystal's primitive cell and folds its bands.", "Excitations within a partly filled d shell can absorb light far below this gap.", "The remaining notes are on the crystal's structure and ground state.", "r²SCAN+U can choose the wrong magnetic order, or give one to a crystal that really has none."], "caution": "The crystal's structure or ground state is in some doubt; see the notes after the results.", "values": {"band_gap_eV": 3.23, "gap_type": "indirect, but nearly direct", "least_direct_gap_eV": 3.25, "sizes_of_the_largest_moments_within_atomic_spheres_μB": {"Cr": 0.86, "O": 0.22}}, "structure": {"cell": {"a": 7.198, "b": 6.843, "c": 7.162, "beta": 113.54}, "sites": [["Cr", "4a", 0, 0.2228, 0], ["P", "4a", 0.1995, 0.3777, 0.7025], ["O", "4a", 0.0485, 0.5098, 0.5384], ["O", "4a", 0.0826, 0.2379, 0.7847], ["O", "4a", 0.1827, 0.1407, 0.1811], ["O", "4a", 0.3041, 0.2394, 0.6044], ["O", "4a", 0.3577, 0.4958, 0.8725]], "relaxed_in": "r²SCAN+U (U = 1 eV on Cr)", "starting_structure": "a calculated one from the Open Quantum Materials Database"}, "ground_state": {"method": "r²SCAN+U", "program": "dft", "energy_above_hull_meV_per_atom": 32, "band_gap_eV": 1.7, "magnetic_order": "antiferromagnetic"}, "notes_on_the_results": {"notes": ["The remaining notes are on the crystal's structure and ground state.", "Another structure of this formula, one from the Materials Project in space group P4/n, lies 5 meV per atom below the crystal."]}, "run_times": {"this_property": ["HSE06 single point with band energies (28 atoms, 3×3×3 k-mesh, bands at 9 k-points, spin-polarised): 86 s on 16 vCPUs (AMD EPYC)."]}}